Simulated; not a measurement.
{"formula": "Pr2AuP2O", "space_group": "C2/m", "property": "relaxed structure and formation energy", "method": {"name": "r²SCAN", "program": "our DFT code", "known_error": "On compounds of trivalent lanthanides with 4f in the core in our tests, it missed measured volumes by 1.5% and five formation enthalpies by 0.1 eV per atom on average. Its competing phases and elements may have used any of our builds. Put on one zero, their energies agreed within 0.13 meV per atom in nine of ten, but about one magnetic run in fifty ended in another state."}, "notes": ["A learned potential took the relaxation's first steps, and DFT finished it. No distortion of lower symmetry was looked for, except any that an order of spins or orbitals brings, so the crystal may be unstable against one.", "The values with spin–orbit coupling rest on a further run, with no atom moved. All the others leave it out. The coupling's change in the states at the Fermi level is from a coarse mesh of k-points, which in our tests left it up to 0.06 per eV per atom off.", "The hull is built from a list of measured and predicted phases of these elements, in the same method. Most of those were relaxed by a learned potential and then loosely by DFT, which in a few left the potential's cell as it was.", "The states at the Fermi level are averaged over about 0.1 eV.", "A label such as Pr1 counts that element's sites, in the structure's order.", "The formation energy is relative to double hcp Pr, fcc Au, black P (measured enthalpies usually start from red P or else from white P, which lies higher) and O₂ molecules.", "Our list of phases has no other structure of this formula, so none was compared.", "Pr is calculated as trivalent, with its 4f electrons held in the core, so their moment and levels are left out. Its PAW file is pslibrary's, regenerated with an added f projector that was set by agreement with VASP.", "Holding 4f in the core leaves false steps in formation energy from one lanthanide to the next. In our tests against measurement, and relative to La₂O₃, the sesquioxides in plain r²SCAN are bound too weakly by 0.4 eV for each Pr, 0.25 for Nd and 0.1 for Sm, and too strongly by up to 0.1 for Tb to Er and 0.2 for Tm. Gd's and Lu's, with 4f in the valence, are 0.15 and 0.2 too weak on that scale. The steps are smaller in alloys. The energy above the hull mostly cancels these steps. A frozen 4f shell overstates the lanthanides' contraction.", "Its values with spin–orbit coupling are our DFT code's without it, plus the changes that VASP finds in r²SCAN, since our DFT code can't add it with our PAW files that hold 4f electrons in the core."], "caution": "Some of these results are doubtful; see the notes after them.", "values": {"formation_energy_eV_per_atom": -1.844, "energy_above_hull_meV_per_atom": 0, "band_gap_eV": 0.0, "states_at_fermi_level_per_eV_per_atom": 0.07, "unenhanced_sommerfeld_coefficient_mJ_per_K2_per_mol_of_atoms": 0.16, "density_g_per_cm3": 7.47, "volume_Å3_per_atom": 20.63, "magnetic_order_without_4f_moments": "none", "formation_energy_with_spin_orbit_eV_per_atom": -1.839, "band_gap_with_spin_orbit_eV": 0.0, "states_at_fermi_level_with_spin_orbit_per_eV_per_atom": 0.06, "dimensions_of_bonding": 3, "is_polar": false, "nearest_neighbours_Å": {"P–P": 2.22, "Pr–O": 2.39, "Au–P": 2.41}, "neighbours": {"Pr1": "3 O (2 at 2.39 and 1 at 2.42 Å), 4 P (1 at 3.01, 2 at 3.25 and 1 at 3.28 Å) and 2 Au at 3.34 Å [1 more P at 3.83 Å]", "Pr2": "1 O at 2.40 Å, 5 P (2 at 3.00, 2 at 3.05 and 1 at 3.23 Å) and 3 Au (1 at 3.17 and 2 at 3.29 Å) [2 more P at 3.37 Å]", "Au": "3 P (2 at 2.41 and 1 at 2.47 Å) and 5 Pr (1 at 3.17, 2 at 3.29 and 2 at 3.34 Å) [AuP₃ trigonal plane]", "P1": "2 Au at 2.41 Å (124° apart) and 5 Pr at 3.01 to 3.28 Å", "P2": "1 P at 2.22 Å, 1 Au at 2.47 Å (P–P–Au 110°) and 4 Pr (2 at 3.00 and 2 at 3.25 Å)", "O": "4 Pr (2 at 2.39, 1 at 2.40 and 1 at 2.42 Å)"}, "shortest_distances_of_other_pairs_Å": {"Pr–Pr": 3.74}, "lowest_mixture_of_other_formulas": [{"formula": "PrP", "space_group": "Fm-3m", "share_of_atoms": 0.583, "formation_energy_eV_per_atom": -1.764, "structure_is_from": "the Materials Project"}, {"formula": "PrPO4", "space_group": "P2_1/c", "share_of_atoms": 0.25, "formation_energy_eV_per_atom": -3.246, "structure_is_from": "the Materials Project"}, {"formula": "Au", "share_of_atoms": 0.167}], "energy_above_that_mixture_meV_per_atom": -3}, "measured": ["Measured at an unlisted temperature: a = 15.036 Å, b = 4.228 Å, c = 9.930 Å and β = 130.88° (Bartsch et al., Inorganic Chemistry, 2013; COD 4333896). The relaxed volume is 3.7% larger. In the measured cell, the relaxed fractional coordinates put every atom within 0.05 Å of its measured place.", "Measured: volume 19.89 Å³/atom (293 K, diffraction)."], "structure": {"cell": {"a": 15.418, "b": 4.249, "c": 10.003, "beta": 130.92}, "sites": [["Pr", "4i", 0.1319, 0, 0.3118], ["Pr", "4i", 0.1743, 0, 0.7326], ["Au", "4i", 0.4128, 0, 0.1257], ["P", "4i", 0.1451, 0, 0.0245], ["P", "4i", 0.452, 0, 0.5473], ["O", "4i", 0.2789, 0, 0.631]], "relaxed_in": "r²SCAN", "before_relaxation": {"source": "a measured one from the Crystallography Open Database", "space_group": "C2/m", "cell": {"a": 15.036, "b": 4.228, "c": 9.93, "beta": 130.88}, "sites": [["Pr", "4i", 0.1321, 0, 0.3117], ["Pr", "4i", 0.1732, 0, 0.7318], ["Au", "4i", 0.4117, 0, 0.1252], ["P", "4i", 0.1487, 0, 0.0285], ["P", "4i", 0.4505, 0, 0.547], ["O", "4i", 0.277, 0, 0.6299]]}}, "notes_on_the_results": {"notes": ["Through its 4 P and 3 O, Pr1 shares a face with 1 Pr, edges with 7 Pr and 2 Au, and corners with 6 Pr and 2 Au. Through its 5 P and 1 O, Pr2 shares a face with 1 Pr, edges with 6 Pr and 1 Au, and corners with 6 Pr (Pr–P–Pr 86 to 177°) and 6 Au. Through its 3 P, Au shares edges with 3 Pr, and corners with 8 Pr and 2 Au (Au–P–Au 124°).", "The relaxed crystal is itself among the listed phases, one from the Materials Project, and the Materials Project or the COD lists a sample in its space group.", "No lower state came from starting with parallel spins.", "It has no gap, as the valence and conduction bands overlap, by at least 0.24 eV.", "In VASP's r²SCAN it has no gap with spin–orbit coupling, as the valence and conduction bands overlap by at least 0.14 eV. Without it there is none, as they overlap by at least 0.24 eV. The two overlaps come from different k-points, so a change in them needn't all be the coupling's.", "Its bands, in r²SCAN, touch or overlap only slightly, and that functional can close a real gap."]}, "run_times": {"relaxation_and_ground_state": ["Our DFT code, r²SCAN single point, 2 runs (12 atoms): 11 s (135 k-points, light settings) and 13 s (40 k-points, spin-polarised) on 4 vCPUs (AMD EPYC).", "Our DFT code, r²SCAN single point, 3 runs (12 atoms): from 7 s (135 k-points, spin-polarised, light settings) to 14 s (375 k-points) on 16 vCPUs (AMD EPYC), summing to 31 s.", "Our DFT code, r²SCAN relaxation, 2 runs (12 atoms): 13 s (81 k-points, 7 steps) and 13 s (160 k-points, 6 steps) on 16 vCPUs (AMD EPYC).", "Our DFT code, r²SCAN single point with band energies, 3 runs (12 atoms, 192 k-points): from 8 s (bands at 30 k-points) to 29 s (bands at 258 k-points) on 16 vCPUs, summing to 47 s."]}}